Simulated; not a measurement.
{"formula": "Sr3Ga3Ge2NbO14", "space_group": "P321", "property": "elastic stiffness", "method": {"name": "r²SCAN, from the stresses under strains of about 1% with the atoms relaxed, at 0 K", "program": "dft", "known_error": "In our tests of r²SCAN on semiconductors and insulators without moments, the bulk modulus was typically 6% from the measured one (167 crystals), and the shear modulus 4%, mostly too high (57)."}, "notes": ["The constants are the independent ones, in Voigt's notation, with x along a and y in the plane of a and b.", "The first three moduli are a polycrystal's, as Hill's means of Reuss's and Voigt's bounds, and they give the sound speeds and the Debye temperature. The hydrostatic bulk modulus is a single crystal's, in the limit of zero pressure. The minimum conductivity is Cahill's estimate of what vibrations alone would carry in the same solid fully disordered, at high temperature, and isn't the crystal's.", "An elastically stable crystal can still have unstable vibrations.", "The remaining notes are on the crystal's structure and ground state.", "In a wide-gap oxide of Ti, V, Nb, Ta, Mo or W, the gap in r²SCAN is typically 0 to 15% below the measured edge of absorption, by our tests."], "values": {"bulk_modulus_GPa": 101, "shear_modulus_GPa": 46.7, "young_modulus_GPa": 121, "poisson_ratio": 0.3, "elastically_stable": true, "elastic_constants_GPa": {"C11": 149, "C12": 67.0, "C13": 72.5, "C33": 195, "C44": 51.3, "C14": -5.9}, "density_g_per_cm3": 4.97, "hydrostatic_bulk_modulus_GPa": 99.9, "bulk_modulus_bounds_GPa": [99.9, 102], "shear_modulus_bounds_GPa": [46.0, 47.4], "universal_anisotropy_index": 0.17, "bulk_over_shear_modulus": 2.16, "young_moduli_along_x_y_z_GPa": [107, 107, 146], "linear_compressibilities_along_x_y_z_per_TPa": [3.88, 3.88, 2.24], "longitudinal_sound_speed_km_per_s": 5.73, "transverse_sound_speed_km_per_s": 3.07, "mean_sound_speed_km_per_s": 3.42, "debye_temperature_K": 427, "minimum_lattice_thermal_conductivity_W_per_m_K": 1.2}, "structure": {"cell": {"a": 8.39, "c": 5.12}, "sites": [["Sr", "3e", 0.4246, 0, 0], ["Ga", "3f", 0.7519, 0, 0.5], ["Ge", "2d", "1/3", "2/3", 0.4686], ["Nb", "1a", 0, 0, 0], ["O", "2d", "1/3", "2/3", 0.8034], ["O", "6g", 0.0897, 0.2183, 0.7666], ["O", "6g", 0.1586, 0.695, 0.3201]], "relaxed_in": "r²SCAN", "starting_structure": "a calculated one from the Materials Cloud three-dimensional crystals database, as copied in the data set Massive Atomic Diversity"}, "ground_state": {"method": "r²SCAN", "program": "dft", "energy_above_hull_meV_per_atom": 0, "magnetic_order": "none"}, "run_times": {"this_property": ["r²SCAN relaxation in a fixed cell for the elastic constants, 5 runs (23 atoms, 72 k-points): from 21 s (3 steps) to 93 s (8 steps) on 16 vCPUs (AMD EPYC), summing to 6.4 min."]}}